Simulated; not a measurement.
{"formula": "In7AlAs8", "space_group": "F-43m", "property": "core-level binding energy in X-ray photoemission", "of": {"line": "Al 2p3/2"}, "method": {"name": "HSE06 without the valence electrons' spin–orbit coupling, with a core electron taken out of one atom in a supercell of 64 atoms, and the valence electrons relaxed (ΔSCF)", "program": "dft", "known_error": "In our tests without moments, this calculation in HSE06 missed 25 measured lines of B to Ti by 0.45 eV on average, mostly on the low side."}, "notes": ["The hole leaves the supercell charged. The DFT code adds 0.14 eV for its periodic images, with the electrons' permittivity of 12.0 that it gives in r²SCAN.", "Counted from the valence band's top, an energy tells as much of that top as of the atom's charge, and a spectrum that is counted from the Fermi level would lie higher.", "The energies are the calculation's own, with no measured line to set their scale. In the supercell, the DFT code's search for a lower state of the electrons was off. Satellites, vibrations and surfaces are left out."], "caution": "The crystal's structure or ground state is in some doubt; see the notes after the results.", "structure": {"cell": {"a": 12.055}, "sites": [["In", "4a", 0, 0, 0], ["In", "24g", 0.0007, 0.25, 0.25], ["Al", "4b", 0.5, 0.5, 0.5], ["As", "16e", 0.3804, 0.3804, 0.3804], ["As", "16e", 0.875, 0.875, 0.875]], "relaxed_in": "r²SCAN+rVV10", "starting_structure": "an ordered model of a disordered alloy, made by putting other elements into a structure from the Materials Project or the Crystallography Open Database and relaxing it with the learned potential PET-OMat"}, "values": {"binding_energy_from_the_valence_band_top_eV": 73.13, "counted_from": "the valence band's top"}, "ground_state": {"method": "r²SCAN+rVV10", "program": "dft", "energy_above_hull_meV_per_atom": 8, "magnetic_order": "none"}, "notes_on_the_results": {"notes": ["The same calculation in plain r²SCAN gives 74.83 eV. Part of that difference is the core's own, and alike in all of the element's crystals.", "The remaining notes are on the crystal's structure and ground state.", "In r²SCAN+rVV10, a gap as narrow as this crystal's is often half the real one, or less."]}, "run_times": {"this_property": ["HSE06 single point (16 atoms, 16 k-points): 36 s on 16 vCPUs (AMD EPYC).", "r²SCAN DFPT permittivity and Born charges with their ground state (16 atoms, 4×4×4 k-mesh, 7×7×7 k-mesh for the density and further k-points of its own for the field's response): 75 s on 16 vCPUs (AMD EPYC).", "pydefect, image-charge correction: 2 s on 4 vCPUs (AMD EPYC).", "HSE06 ΔSCF core-level binding energy from a ground state and a spin-polarised core-hole run (64 atoms, 4 k-points): 31 min on 32 vCPUs (AMD EPYC).", "r²SCAN+rVV10 single point (16 atoms, 16 k-points): 9 s on 4 vCPUs (AMD EPYC).", "r²SCAN single point (16 atoms, 16 k-points): 7 s on 4 vCPUs (AMD EPYC).", "r²SCAN ΔSCF core-level binding energy from a ground state and a spin-polarised core-hole run (64 atoms, 4 k-points): 60 s on 16 vCPUs (AMD EPYC).", "Together these used 18 vCPU-hours."]}}